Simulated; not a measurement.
{"formula": "BiGa2S4", "space_group": "P4/nnc", "property": "a calculation that gave no result", "of": {"calculation": "a search for hops in a learned potential", "settings": {"ion": "S", "by": "interstitial"}}, "method": {"name": "a search for hops in a learned potential, for the crystal as relaxed in r²SCAN", "program": "UPET 0.3.1, and the DFT code"}, "notes": ["The remaining notes are on the crystal's structure and ground state.", "Without spin–orbit coupling, the gap in r²SCAN of a compound of Pb, Bi or Po can be far wider than the real one, as it is in PbTe and Bi₂Te₃.", "With spin–orbit coupling a gap in r²SCAN is usually too narrow, so it needn't be nearer the real one than the gap without."], "structure": {"origin_choice": 2, "cell": {"a": 7.594, "c": 12.115}, "sites": [["Bi", "4e", 0.25, 0.25, 0.1201], ["Ga", "4c", 0.25, 0.75, 0.75], ["Ga", "4d", 0.25, 0.75, 0], ["S", "16k", 0.0891, 0.5903, 0.6252]], "relaxed_in": "r²SCAN", "starting_structure": "a calculated one from the Materials Project"}, "ground_state": {"method": "r²SCAN", "program": "dft", "energy_above_hull_meV_per_atom": 0, "magnetic_order": "none"}, "notes_on_the_results": {"notes": ["No barrier is given for interstitial S, since the search in the learned potential failed to reach the saddle of a hop that may decide the barrier, and a second search, in PET-OMat, gave no sound path either. So DFT had no sound path to calculate. The search ran in the learned potential PET-MAD, in a supercell of 56 atoms that repeats every 10.7 Å, with the crystal's lattice held. The interstitial and its saddles were then relaxed again in a cell of 224 atoms (19.4 Å), whose energies are given. The potential has no notion of charge. The interstitial can rest in several forms. Form A is at (0.04, 0.19, 0.69), with 1 Ga at 2.24 Å and 1 S at 2.04 Å. Form B, which is as low, is a pair of S atoms 2.05 Å apart that share one S site. Form C, which is 0.11 eV higher, is a pair of S atoms 2.03 Å apart that share one S site. Form D, which is 0.34 eV higher, is at (0.12, 0.14, 0.63), with 1 S at 2.02 Å. Form E is 0.60 eV higher. Energies are counted from the interstitial's lowest form. The interstitial's lowest hops are one from form B to form C, in which 3 atoms move together, by 2.45, 1.45 and 0.87 Å, with its saddle at 0.40 eV (1.15 in the smaller cell); one from form B to form C, in which the interstitial only turns in place, 2 atoms moving by 1.54 and 1.32 Å, at 0.43 eV; one from form A to form D, of 1.10 Å, at 0.70 eV; one from form B to form D, in which the interstitial only turns in place, 2 atoms moving by 1.09 and 0.76 Å, at 0.72 eV in the smaller cell; one from form C to form D, in which 2 atoms move together, by 1.18 and 0.87 Å, at 0.76 eV. A saddle that is given only for the smaller cell couldn't be followed into the larger. Of 80 candidate hops, 39 were followed to a saddle, and 22 of those proved to be several hops in a row. As the potential relaxes them, without DFT, the hops that it followed to a saddle cross the crystal in the ab plane at 0.90 eV, which fails a check and may be far off. That figure doesn't count as a value. Halfway along, and roughly relaxed by the potential in the smaller cell, 3 hops whose saddles weren't reached lie at 0.06 eV, 0.58 eV (though its saddle is probably over 0.64) and 0.81 eV. The search broke down there, so that is no result. Every barrier, place, length and energy here, but the perfect crystal's, comes from structures that the learned potential relaxed and DFT didn't. Fixed settings of the search for hops, unless a run says otherwise: BFGS relaxes the defect's forms to 0.015 eV/Å or for 150 steps, whichever comes first. A band starts with 5 to 9 images between its ends, and has springs of 1 eV/Å² and the improved tangent. FIRE moves it to 0.3 eV/Å or for 25 steps, and then, with its top image climbing and looser limits for the others, to 0.04 eV/Å or for 80 steps. A band that passes a resting place is split there. A top image that hasn't settled is then moved on its own, by BFGS. A hop is given up if its ends relax to other places, if over 0.12 eV/Å is left on its top image, or if an atom jumps over 2.2 Å between images. In a larger cell BFGS relaxes each form and saddle to 0.01 eV/Å or for 110 steps, with a saddle kept from moving along its band. Any band still running 120 minutes into the search is stopped, and so is any relaxation at 180 minutes. Within one search, any second potential only recalculates the energies, with no atom moved, and its figures aren't given here."]}, "run_times": {"this_calculation": ["The learned potential PET-MAD, relaxations and nudged elastic bands for an interstitial's hops (57 atoms, at least 39 paths, minima and saddles relaxed again with 225 atoms): 89 min on 16 vCPUs (AMD EPYC).", "The learned potential PET-OMat, relaxations and nudged elastic bands for an interstitial's hops (57 atoms, at least 40 paths, minima and saddles relaxed again with 225 atoms): 59 min on 16 vCPUs (AMD EPYC).", "Together these used 40 vCPU-hours."]}}